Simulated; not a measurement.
{"formula": "CaTe", "space_group": "Fm-3m", "property": "the elastic constants, and the bulk, shear and Young's moduli, in HSE06+D3", "method": {"name": "small strains in HSE06, starting from the crystal as relaxed in HSE06+D3", "program": "dft", "run_in": "HSE06+D3", "as_run": ["The DFT code strained the relaxed crystal in HSE06+D3. Its stresses are corrected for a coarse k-mesh by runs of r²SCAN+rVV10."], "in_general": "The crystal is relaxed in HSE06, with D3 dispersion if its ground state is in HSE06+D3 or has layers, chains or molecules, and strained slightly along each independent direction, in its magnetic order. Each cell's atoms are relaxed on a coarse k-mesh, and r²SCAN's change of stress on a fine one corrects for that, except in magnetic, correlated or nearly gapless insulators. The moduli are Hill's means at 0 K. The DFT code relaxes the crystal and each strained cell's atoms, and gives the stresses. Our own scripts combine them and fit the constants."}, "notes": ["The DFT code strained the relaxed crystal in HSE06+D3. Its stresses are corrected for a coarse k-mesh by runs of r²SCAN+rVV10."], "structure": {"cell": {"a": 6.248}, "sites": [["Ca", "4a", 0, 0, 0], ["Te", "4b", 0.5, 0.5, 0.5]], "relaxed_in": "HSE06+D3", "starting_structure": "a measured one from the Crystallography Open Database"}, "values": {"bulk_modulus_in_HSE06+D3_in_GPa": 45, "shear_modulus_in_HSE06+D3_in_GPa": 29, "Young's_modulus_in_HSE06+D3_in_GPa": 72}, "notes_on_the_results": {"notes": ["Elastic constants in GPa (atoms relaxed under strains of about 1%): C₁₁ = 110, C₁₂ = 12.1, C₄₄ = 20.5.", "A polycrystal, by Hill's mean: bulk modulus 44.9 GPa, shear modulus 29.4 GPa, Young's modulus 72.4 GPa, Poisson's ratio 0.23.", "Held at the hybrid's lattice and not its own, and with its atoms relaxed, r²SCAN+rVV10 gives a bulk modulus of 50.3 GPa and a shear modulus of 30.4 GPa."]}, "run_times": {"this_calculation": ["r²SCAN+rVV10 relaxation in a fixed cell for the elastic constants, 3 runs (2 atoms, 7×7×7 k-mesh, 1 step): 3 to 5 s each on 4 vCPUs (AMD EPYC), summing to 12 s.", "HSE06+D3 relaxation in a fixed cell for the elastic constants, 2 runs (2 atoms, 5×5×5 k-mesh, 1 step): 5 s each on 16 vCPUs (AMD EPYC).", "r²SCAN+rVV10 single point for the elastic constants, 4 runs (2 atoms): from 2 s (5×5×5 k-mesh) to 4 s (7×7×7 k-mesh) on 4 vCPUs (AMD EPYC), summing to 11 s.", "Together these used 4.2 vCPU-minutes."]}}